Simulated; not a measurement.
{"formula": "Na3AlF6", "space_group": "P2_1/c", "property": "large polarons", "method": {"name": "r²SCAN, by Fröhlich's model and Feynman's solution of it, from the band masses, the Born charges and the vibrations at Γ", "program": "dft", "known_error": "In our tests on six simple semiconductors and halides, the electrons' coupling lay within 20% of the value that follows from measurements in five (listed by Devreese, arXiv:cond-mat/0004497) and was half of it in CuCl (whose measured phonon we took from memory), and holes, edges of d or f bands and compounds of Pb, Bi or Po weren't tested."}, "notes": ["Masses are in electron masses, at the polar phonons' energy from each band edge, and α is the Fröhlich coupling. The model leaves out short-range forces, which can trap a carrier whatever its α.", "Here k is in the reciprocal vectors of the cell that is given.", "The remaining notes are on the crystal's structure and ground state.", "The gap of a halide in r²SCAN is typically 25 to 35% too narrow, by our tests."], "caution": "The crystal's structure or ground state is in some doubt; see the notes after the results.", "values": {"electron_frohlich_coupling": 4.95, "electron_polaron_binding_meV": 257, "electron_polaron_mass_m_e": 2.2, "hole_frohlich_coupling": 31.1, "hole_polaron_binding_meV": null, "hole_polaron_mass_m_e": null, "mean_longitudinal_polar_phonon_meV": 48}, "structure": {"cell": {"a": 5.354, "b": 5.586, "c": 9.36, "beta": 124.57}, "sites": [["Na", "2a", 0, 0, 0], ["Na", "4e", 0.2287, 0.0583, 0.7465], ["Al", "2d", 0.5, 0, 0.5], ["F", "4e", 0.1767, 0.1748, 0.4513], ["F", "4e", 0.2687, 0.7307, 0.4333], ["F", "4e", 0.3896, 0.0479, 0.2799]], "relaxed_in": "r²SCAN", "starting_structure": "a measured one from the Crystallography Open Database"}, "ground_state": {"method": "r²SCAN", "program": "dft", "energy_above_hull_meV_per_atom": 0, "magnetic_order": "none"}, "notes_on_the_results": {"notes": ["ε∞ is 1.84 and ε₀ is 6.07, and 1/ε∞ − 1/ε₀, as a mean over directions, is 0.376. The longitudinal polar modes that screen most lie between 24 and 84 meV. One mean stands for them only roughly.", "Electrons, at Γ: the conductivity mass is 0.57, and α uses ⟨√m⟩² = 0.57. Summed over the polar modes, α is 4.95, and with a mean phonon of 48 meV the length √(ħ/2mω) is 11.8 Å. The polaron is bound by 257 meV, and its mass is 2.2.", "Holes, at the zone-boundary point k = (0.5, 0, 0): the conductivity mass is 18, and α uses ⟨√m⟩² = 23, over 2 bands. Summed over the polar modes, α is 31.12, and with a mean phonon of 49 meV the length √(ħ/2mω) is 1.8 Å. The polaron is bound by 5130 meV, and its mass is 500000. With the band's anisotropy, the coupling is taken to add to the polaron's mass as α = 34.45 would in a round band. The bands' mixing, which is left out, would make the polaron heavier. By direction and band, the masses run from about 12 to 55 or more, so one mass stands for them only roughly. The polaron's binding and mass count as no value, since so strongly coupled a carrier may well trap itself and hop, which a large polaron's model doesn't describe.", "The remaining notes are on the crystal's structure and ground state.", "Only estimates put some other structures of this formula higher, so one may still be lower. They rest partly on a stored DFT result in the DFT code's r²SCAN, and partly on structures that a learned potential relaxed, and DFT didn't."]}, "run_times": {"this_property": ["r²SCAN DFPT Γ-point phonons, permittivity and Born charges with their ground state (20 atoms, 36 k-points, further k-points of its own for the field's response): 35 s on 16 vCPUs (AMD EPYC).", "r²SCAN single point with band energies, 2 runs (20 atoms, 36 k-points, bands at 105 k-points): 10 to 11 s each on 16 vCPUs (AMD EPYC).", "r²SCAN single point with band energies, 3 runs (20 atoms, 36 k-points): from 9 s (bands at 6 k-points) to 11 s (bands at 15 k-points) on 4 vCPUs (AMD EPYC), summing to 29 s.", "Together these used 17 vCPU-minutes."]}}